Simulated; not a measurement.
{"formula": "Y6C2Te3S", "space_group": "C2/m", "property": "optical response and colour of a metal", "method": {"name": "r²SCAN", "program": "dft", "known_error": "In our tests on 21 metals, its reflectance near 633 nm missed the measured one by 4 percentage points in the median, but by 19 to 28 in copper, TiN and AuAl₂, and in an earlier test by 38 in VN."}, "notes": ["The spectrum is that of independent particles, without local fields or spin–orbit coupling. The free electrons' damping isn't calculated, but taken as 0.1 eV. The transitions between bands are smeared by 0.1 eV, and their lifetimes, which would smooth peaks and dips, are left out.", "A reflectance is a flat surface's at normal incidence, and the colour is that of its mirror reflection in daylight. They and ε are means over polarisations. The film is free-standing and has that mean ε, and the sunlight is AM1.5G. The sphere is far smaller than the wavelength, and a value for a range is a mean over photon energy. The dip is the lowest clear local minimum from 390 to 750 nm, and its place is only rough.", "The lowest plasmon is taken as the first energy at which ε₁ rises through zero with an ε₂ under 2, or under 5 if that zero is sharp. The strongest peak of energy loss can lie far higher."], "structure": {"cell": {"a": 6.808, "b": 11.785, "c": 7.323, "beta": 108.07}, "sites": [["Y", "4i", 0.2063, 0, 0.1925], ["Y", "8j", 0.2446, 0.3208, 0.1962], ["C", "4g", 0, 0.1675, 0], ["Te", "2c", 0, 0, 0.5], ["Te", "4h", 0, 0.3399, 0.5], ["S", "2b", 0, 0.5, 0]], "relaxed_in": "r²SCAN", "starting_structure": "a calculated one from the Alexandria database"}, "values": {"unscreened_plasma_energy_of_free_electrons_eV": 3.12, "least_unscreened_plasma_energy_over_polarisations_eV": 1.74, "polarisation_of_plasmon_and_onset": "in the direction in which the crystal conducts best", "lowest_plasmon_eV": 1.16, "interband_onset_eV": null, "width_of_clear_window_above_plasmon_eV": 0.0, "reflectance_percent": {"450 nm": 29, "550 nm": 36, "633 nm": 35, "650 nm": 33}, "permittivity_at_633_nm": {"ε1": 13, "ε2": 6.1}, "dip_in_reflectance": {"wavelength_nm": 430, "reflectance_percent": 28}, "interband_ε2": {"0.5 eV": 2.5, "0.75 eV": 0.88, "1 eV": 0.45, "1.25 eV": 0.91, "1.5 eV": 1.4, "2 eV": 6.9, "3 eV": 6.3, "5 eV": 9.0}, "colour_CIELAB": {"L*": 66, "a*": -3, "b*": 8, "C*": 9}, "sunlight_absorbed_by_an_opaque_piece_percent": 65, "daylight_through_a_10_nm_film_percent": 40, "width_of_hyperbolic_range_eV": 0.44, "absorption_of_a_small_sphere_in_water_um2_per_um3": {"400 to 700 nm": 11, "700 to 1350 nm": 9.1}, "mean_interband_ε2_from_800_to_2500_nm": 1.0}, "ground_state": {"method": "r²SCAN", "program": "dft", "energy_above_hull_meV_per_atom": 2, "magnetic_order": "none"}, "notes_on_the_results": {"notes": ["The free electrons' plasma energy is 3.12 eV (3.6 along b, 3.6 along a and 1.7 perpendicular to the ab plane). The plasmon is given for light polarised in the direction in which the crystal conducts best. With the transitions between bands, the lowest plasmon lies at 1.16 eV, where that polarisation's ε₁ rises through zero and ε₂, with the free electrons' part, is 1.8.", "Up to 8 eV, the mean ε₂ of the transitions between bands has local peaks of 10 at 2.2 eV and 9.7 at 4.6 eV. For light polarised in the direction in which the crystal conducts best, the ε₂ of the transitions between bands is already over 1 at 0.3 eV, the lowest energy that is looked at, so no onset is given. But it falls under 1 higher up. Counting only energies below 5 eV, it stays there longest from 0.79 eV, and that stretch ends at 1.16 eV. It stays under 1 from the plasmon up to 1.16 eV, which is a clear window of 0.00 eV, less than the transitions are smeared by.", "At 633 nm, depending on the polarisation, the reflectance runs from 31 to 41%, a contrast of 9 points by the unrounded values.", "Between 0.5 and 5 eV, a small sphere of it in water absorbs with its most prominent peak at 1.03 eV, where its cross-section for each volume is 40 μm² per μm³ and ε is −3.3 + 1.8i for the polarisation that absorbs most. The sphere's plasmon needs ε₁ near −3.5 and a small ε₂.", "From 0.64 eV to 1.08 eV the crystal is hyperbolic: ε₁ is negative for one polarisation and positive for another, and in both larger in size than ε₂. The loss matters least at 0.76 eV, where ε is −16 + 3.9i along a and 5.0 + 1.1i perpendicular to the ab plane. Its lower end is set by the positive ε₁, and just beyond it ε is 1.9 + 2.1i perpendicular to the ab plane. Its upper end is set by the negative ε₁, and just beyond it ε is −1.6 + 1.7i along a."]}, "run_times": {"this_property": ["r²SCAN single point with independent-particle optics (12 atoms, 240 k-points, 175 bands, k·p interpolation between the k-points): 67 s on 16 vCPUs (AMD EPYC)."]}}